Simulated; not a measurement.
{"molecule": "TaF3(NH2)", "what": "The cross section and rate for the ionisation of amidotrifluorotantalum by electrons, with its polarisability, in the gas", "formula": "H2F3NTa", "ligands": {"NH2": "amido"}, "about": "Each species is calculated as one molecule in vacuum, in its lowest form found. Molecules are chosen to fill series, and some have never been made.", "series": ["The ions of MF3(NH2), in the gas", "The ions of TaF3X, in the gas", "The ions of TaFₙ(NH2), in the gas", "The ions of TaF₄₋ₙ(NH2)ₙ, in the gas"], "method": {"structure": "The lowest form found of the neutral, a doublet, from starts that the learned potential OrbMol-v2 proposed. It was relaxed in ωB97X-D3(BJ), in PySCF.", "cross_section": "The binary-encounter-Bethe (BEB) model of Kim and Rudd (Phys. Rev. A 50, 3954), a formula with no fitted constant, on the binding and kinetic energies of Hartree–Fock orbitals from PySCF 2.15.1. Those are in def2-TZVP. The level with the largest share (99%) of the orbital that ωB97X-D3(BJ)'s ion lacks is moved to ωB97M-V's vertical ionisation energy, as is any that lies above that, and the others keep Hartree–Fock's energies, which are often too deep. The rates depend strongly on those levels, so they're rougher than the peak. It's the total over all the ions that a collision gives, but leaves out excitation followed by autoionisation. Orbitals of like energies are listed together. Atoms beyond Ne have that basis uncontracted, and SBKJC core potentials, after Huo and Kim (Chem. Phys. Lett. 319, 576). Ionisation from those cores is left out.", "on_G₀W₀'s_levels": "The same sum, on ωB97X-D3(BJ)'s orbitals in that basis, with their binding energies from PySCF's G₀W₀ (density-fitted, by analytic continuation), and with no level moved. Each estimates a band of the photoelectron spectrum, without spin–orbit coupling, though beyond about 20 eV a real band often breaks up into satellites. Levels that DFT puts deeper than 40 eV only keep DFT's energies, and are marked so. A level's make-up is Löwdin's, in the free atoms' orbitals. Each spin has levels of its own, which only roughly stand for the ion's multiplets.", "dipole_and_polarisability": "ωB97M-V without its VV10 term, in PySCF, with all electrons in x2c-TZVPPall and diffuse functions. The polarisability is the electronic part alone, from the dipole in small static fields."}, "checks_against_measurements": ["On 1 measured peak cross section of a transition metal's compound, BEB on Hartree–Fock's levels is off by 0.30 Å² (2.0%), but that is too few to judge. BEB on G₀W₀'s levels is off by 9.7%.", "The rates, and the cross sections away from the peak, aren't checked.", "On 23 measured first photoelectron bands of transition metals' compounds (mostly closed shells), G₀W₀ is off by a mean of 0.25 eV (2.6%) and at most 0.7 eV, which passes the limit of 5% that was set beforehand. Their deeper levels aren't checked.", "On 16 measured polarisabilities (of hydrides, halides, three metallocenes and OsO4), ωB97M-V is off by a mean of 0.31 Å³ (3.6%), which passes the limit of 6% that was set beforehand, as do its trends. It had no case like this one, so this counts as unchecked."], "vertical_ionisation_energy_eV": {"ωB97M-V": 7.96, "PBE0-D3(BJ)": 7.94, "r²SCAN-D4": 7.83, "B2GP-PLYP-D3(BJ)": 7.84, "CCSD(T)": 7.87}, "Hartree–Fock_orbitals_[binding_eV,kinetic_eV,electrons]": [[9.5, 49.0, 1, "moved to the ionisation energy"], [12.0, 41.8, 2], [15.9, 48.8, 2], [17.1, 83.3, 5], [17.4, 81.4, 3], [18.0, 77.5, 4], [18.1, 62.0, 2], [18.3, 74.7, 2], [18.8, 54.9, 2], [19.0, 76.6, 2], [31.0, 50.8, 2], [41.6, 105.9, 4], [42.2, 104.7, 2], [50.2, 47.9, 1], [52.1, 47.6, 4], [52.8, 46.6, 1], [90.4, 36.0, 2], [423.6, 601.8, 2], [715.0, 1013.4, 6]], "BEB_cross_section_Å²": {"8 eV": 0.00332, "10 eV": 0.177, "12 eV": 0.345, "15 eV": 0.765, "20 eV": 1.88, "30 eV": 4.6, "50 eV": 7.35, "70 eV": 8.47, "100 eV": 8.91, "200 eV": 7.95, "500 eV": 5.14, "1000 eV": 3.24}, "its_peak": {"eV": 104, "Å²": 8.91}, "BEB_rate_coefficient_for_Maxwellian_electrons_m³_per_s": {"kT = 2 eV": {"value": 2.1e-16, "with_the_methods'_highest_and_lowest_ionisation_energies": [2.1e-16, 2.2e-16]}, "kT = 3 eV": {"value": 1.3e-15, "with_the_methods'_highest_and_lowest_ionisation_energies": [1.3e-15, 1.4e-15]}, "kT = 5 eV": {"value": 8e-15, "with_the_methods'_highest_and_lowest_ionisation_energies": [8e-15, 8.2e-15]}, "kT = 10 eV": {"value": 4.6e-14, "with_the_methods'_highest_and_lowest_ionisation_energies": [4.6e-14, 4.7e-14]}}, "on_G₀W₀'s_levels": {"G₀W₀_levels_[binding_eV,kinetic_eV,electrons,make-up]": [[7.7, 47.8, 1, "68% Ta 5d"], [11.0, 45.4, 2, "84% N 2p"], [14.4, 61.2, 2, "45% N 2p, 38% F 2p"], [14.8, 84.6, 5, "97% F 2p"], [15.1, 81.3, 3, "92% F 2p"], [15.7, 75.3, 4, "79% F 2p"], [16.1, 72.9, 4, "76% F 2p"], [16.6, 78.8, 2, "82% F 2p"], [17.4, 38.4, 2, "60% N 2p, 27% H 1s"], [27.0, 51.6, 2, "62% N 2s, 29% H 1s"], [35.9, 107.5, 6, "90% F 2s"], [46.2, 46.8, 2, "96% Ta 5p", "DFT's"], [47.0, 46.6, 4, "95% Ta 5p", "DFT's"], [80.9, 36.5, 2, "98% Ta 5s", "DFT's"], [392.4, 601.4, 2, "100% N 1s", "DFT's"], [673.5, 1012.9, 6, "100% F 1s", "DFT's"]], "BEB_cross_section_Å²": {"8 eV": 0.0271, "10 eV": 0.219, "12 eV": 0.483, "15 eV": 0.99, "20 eV": 2.92, "30 eV": 6.09, "50 eV": 9.16, "70 eV": 10.3, "100 eV": 10.7, "200 eV": 9.35, "500 eV": 5.96, "1000 eV": 3.74}, "its_peak": {"eV": 97, "Å²": 10.7}, "BEB_rate_coefficient_for_Maxwellian_electrons_m³_per_s": {"kT = 2 eV": 2.8e-16, "kT = 3 eV": 1.8e-15, "kT = 5 eV": 1.1e-14, "kT = 10 eV": 6.2e-14}, "agreement": "Its first level, at 7.70 eV, is 3% below ωB97M-V's vertical ionisation energy without its spin–orbit shift. Its peak is 20% above that on Hartree–Fock's levels, and its rate at kT = 3 eV is 41% above theirs."}, "in_ωB97M-V": {"dipole_moment_D": 2.84, "mean_polarisability_Å³": 7.54}, "atoms_in_ωB97X-D3(BJ)_Å": "Ta 0.000 0.000 0.000; F -0.488 -1.125 -1.437; F -0.244 1.669 -0.837; F -0.771 0.396 1.679; N 1.679 -0.842 0.565; H 2.620 -0.492 0.471; H 1.694 -1.749 1.022", "run_times": ["ωB97X-D3(BJ) relaxations of a neutral species, with its vibrations, and its single points in four functionals and with spin–orbit coupling, and its ions at that structure, its Hartree–Fock orbitals and its dipole in small fields, in PySCF (7 atoms): 482 s on 8 vCPUs (AMD EPYC).", "ωB97X-D3(BJ) single points of a neutral and its cation, with the neutral's Hartree–Fock orbitals and G0W0 levels, in PySCF (7 atoms): 41 s on 4 vCPUs (AMD EPYC)."]}